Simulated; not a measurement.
{"formula": "Ru2Al3", "space_group": "I4/mmm", "property": "electron–phonon coupling and superconductivity", "method": {"name": "Harmonic phonons and their coupling to the electrons by linear response in r²SCAN, without spin–orbit coupling, and then the isotropic Eliashberg equations, with an assumed μ* of 0.13, the conventional value (arXiv:cond-mat/9604124), which we take at the phonons' root mean square energy", "program": "dft", "known_error": "In our tests on 39 superconductors it gave 0.3 to 5.5 times the measured transition temperature, and typically 1.3 times, on 20 its λ was typically 1.5 times the value inferred from experiment, and a few metals that hardly superconduct, or don't, got transitions of up to 12 K."}, "notes": ["The mesh of phonons stands for a supercell 13 Å wide. The electrons' smearing of 0.4 eV, with which the phonons were calculated, can hide a weak charge-density wave. For the sums over the Fermi surface, the phonons and their coupling were interpolated onto a much denser mesh.", "A transition temperature of zero means that none was found down to 0.1 K."], "caution": "Some of these results are doubtful; see the notes after them.", "values": {"electron_phonon_coupling_lambda": 0.17, "lambda_by_the_element_that_moves": {"Ru": 0.09, "Al": 0.07}, "three_lowest_branches_share_of_lambda_percent": 43, "most_strongly_coupled_share_of_the_zone_that_gives_half_of_lambda_percent": 39, "superconducting_temperature_K": 0.0, "superconducting_temperature_at_other_mu_star_K": {"0.10": 0, "0.16": 0}, "superconducting_temperature_anisotropic_K": 0.0, "sommerfeld_coefficient_with_phonon_enhancement_mJ_per_K2_per_mol_of_formula_units": 3.2, "states_of_both_spins_at_fermi_level_per_eV_per_atom": 0.23, "plasma_energy_eV": 4.4, "root_mean_square_fermi_speed_1e6_m_per_s": 0.66, "coupling_weighted_logarithmic_mean_phonon_energy_meV": 25, "coupling_weighted_root_mean_square_phonon_energy_meV": 30, "lambda_times_mean_square_phonon_energy_meV2": 150, "phonon_energy_below_which_half_of_lambda_lies_meV": 23, "highest_phonon_energy_meV": 54}, "structure": {"cell": {"a": 3.076, "c": 14.285}, "sites": [["Ru", "4e", 0, 0, 0.3942], ["Al", "2a", 0, 0, 0], ["Al", "4e", 0, 0, 0.1938]], "relaxed_in": "r²SCAN", "starting_structure": "a calculated one from the Materials Project"}, "ground_state": {"method": "r²SCAN", "program": "dft", "energy_above_hull_meV_per_atom": 0, "magnetic_order": "none"}, "notes_on_the_results": {"notes": ["With an eighth of the points on the mesh for the Fermi surface, λ comes out 2% higher. The full mesh's density of states is within 3% of the converged one. The phonons' own mesh wasn't refined. The phonons were calculated directly at none of the wavevectors that would double the primitive cell, so an instability there could be missed."]}, "run_times": {"this_property": ["r²SCAN single point, 2 runs (5 atoms): 4 s (128 k-points) and 9 s (1,600 k-points) on 4 vCPUs (AMD EPYC).", "r²SCAN relaxation (5 atoms, 576 k-points, 5 steps): 9 s on 4 vCPUs (AMD EPYC).", "r²SCAN relaxation (5 atoms, 1,600 k-points, 3 steps): 7 s on 16 vCPUs (AMD EPYC).", "r²SCAN DFPT electron–phonon coupling with its ground state, Boltzmann resistivity and Eliashberg equations (5 atoms, 675 k-points, 25-point q-mesh, 12,800-point fine k- and q-mesh): 46 min on 16 vCPUs (AMD EPYC).", "Together these used 12 vCPU-hours."]}}